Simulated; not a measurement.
{"formula": "TbRhIn", "space_group": "P-62m", "property": "electric field gradients and quadrupole couplings", "method": {"name": "r²SCAN", "program": "our DFT code", "known_error": "In our tests on 74 crystals, 83 quadrupole couplings of various elements lay typically 10% from the measured ones, and within 25% four times in five, though small ones can be far off."}, "notes": ["The gradients are for atoms at rest. Vzz is the tensor's principal value of largest size. A coupling is the size of eQVzz/h, for the isotope's tabulated quadrupole moment Q (Stone, IAEA, INDC(NDS)-0833, 2021). A site's number counts its element's sites in the structure's order.", "Spin–orbit coupling is left out, which can move the gradients at and beside In. In our tests it moved some heavy elements' by next to nothing, and Bi's in Bi₂Se₃ by over half.", "In our tests on five metals of lanthanides with 4f in the core, each relaxed in both codes, our DFT code's and VASP's gradients at atoms other than the lanthanide and Pt differed by up to a quarter, and small ones and their asymmetries by more.", "Any hyperfine field from the 4f moments of Tb is left out.", "The remaining notes are on the crystal's structure and ground state.", "A real form can lie above another if it is made at high pressure or temperature. DFT can also misrank two forms, as r²SCAN puts rutile above anatase, and hcp Co above bcc.", "Tb is calculated as trivalent, with its 4f electrons held in the core, so their moment and levels are left out. Its PAW file is pslibrary's, regenerated with an added f projector that was set by agreement with VASP."], "caution": "Some of these results are doubtful; see the notes after them.", "structure": {"cell": {"a": 7.483, "c": 3.921}, "sites": [["Tb", "3f", 0.4074, 0, 0], ["Rh", "1a", 0, 0, 0], ["Rh", "2d", "1/3", "2/3", 0.5], ["In", "3g", 0.7447, 0, 0.5]], "relaxed_in": "r²SCAN", "starting_structure": "a measured one from the Crystallography Open Database"}, "values": {"sites": {"Tb": {"Vzz_1e21_V_per_m2": null}, "Rh1": {"Vzz_1e21_V_per_m2": 5.2, "asymmetry": 0.0}, "Rh2": {"Vzz_1e21_V_per_m2": 11.3, "asymmetry": 0.0}, "In": {"Vzz_1e21_V_per_m2": -2.36, "asymmetry": 0.69, "Vzz_axis": "at right angles to c", "isotope": "115In", "quadrupole_coupling_size_MHz": 44.0, "highest_NQR_line_MHz": 7.04}}}, "ground_state": {"method": "r²SCAN", "program": "our DFT code", "energy_above_hull_meV_per_atom": 6, "magnetic_order_without_4f_moments": "none"}, "notes_on_the_results": {"notes": ["In 10²¹ V/m², Vzz comes out as −4.14 (asymmetry 0.13) at Tb. That isn't given as a value, since the 4f electrons are frozen as a round shell, which leaves out their own gradient.", "By Löwdin's projections, In's p orbital along the axis of Vzz holds 0.73 electrons, and the two across it 0.75 each on average. These counts move charge from anions to cations, so they compare only between sites with like neighbours, and to about 0.03 electron. In our tests an imbalance of under 0.2 electron followed the gradient poorly.", "At Rh1 and Rh2, a coarser mesh of k-points may change the gradient by up to a quarter, or by 0.04 × 10²¹ V/m² where it is small.", "The remaining notes are on the crystal's structure and ground state.", "The crystal lies 6 meV per atom above another structure of this formula, one built by analogy with a form of LuRhIn, in space group Pnma."]}, "run_times": {"this_property": ["Our DFT code, r²SCAN single point with electric field gradients (9 atoms, 2,541 k-points): 19 s on 16 vCPUs (AMD EPYC).", "Our DFT code, r²SCAN single point with electric field gradients (9 atoms, 1,296 k-points): 66 s on 4 vCPUs (AMD EPYC).", "Our DFT code, r²SCAN single point (9 atoms, 637 k-points): 48 s on 4 vCPUs (AMD EPYC).", "Together these used 13 vCPU-minutes."]}}